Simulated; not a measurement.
{"formula": "YMnFe4", "space_group": "F-43m", "property": "electric field gradients and quadrupole couplings", "method": {"name": "r²SCAN", "program": "dft", "known_error": "In our tests on 74 crystals, none a known magnet or with a U, 83 quadrupole couplings lay typically 10% from the measured ones, but small ones can be far off, and in four salts with nearly degenerate d orbitals Fe's Mössbauer splittings were mostly 1.6 to 3 times too large."}, "notes": ["The gradients are for atoms at rest. Vzz is the tensor's principal value of largest size.", "The gradients are those of the magnetic state, whose order, uneven filling of the orbitals or slight distortion can give a site a gradient or an asymmetry that the structure's symmetry forbids. Where it makes a site's atoms differ, the largest is given.", "The remaining notes are on the crystal's structure and ground state.", "r²SCAN puts the magnetic metals Cr, Fe and Co too low in energy beside many of their compounds, so one that has been made can seem unstable, most of all where that element is among its competing phases.", "r²SCAN can give a metal moments that are too large, or that the real one lacks, and can choose the wrong order."], "values": {"sites": {"Y": {"Vzz_1e21_V_per_m2": 0.0}, "Mn": {"Vzz_1e21_V_per_m2": 0.0}, "Fe": {"Vzz_1e21_V_per_m2": -6.88, "asymmetry": 0.0, "Vzz_axis": "along ⟨111⟩"}}}, "structure": {"cell": {"a": 7.104}, "sites": [["Y", "4a", 0, 0, 0], ["Mn", "4c", 0.25, 0.25, 0.25], ["Fe", "16e", 0.6247, 0.6247, 0.6247]], "relaxed_in": "r²SCAN", "starting_structure": "a calculated one from the Alexandria database"}, "ground_state": {"method": "r²SCAN", "program": "dft", "energy_above_hull_meV_per_atom": 116, "magnetic_order": "ferromagnetic"}, "notes_on_the_results": {"notes": ["Among the atoms of Fe, Vzz lies along 4 different directions.", "By Löwdin's projections, Fe's d orbitals hold 6.78 electrons, and dxy + dx²−y² − (dxz + dyz)/2 − dz² is −0.11, with z along the axis of Vzz. These counts move charge from anions to cations, so they compare only between sites with like neighbours, and to about 0.03 electron. A positive imbalance makes Vzz more positive, but uneven p orbitals, which aren't counted, often outweigh it."]}, "run_times": {"this_property": ["r²SCAN single point with electric field gradients, 2 runs (6 atoms, spin-polarised): 84 s (13×13×13 k-mesh) and 3.0 min (16×16×16 k-mesh) on 4 vCPUs (Intel Xeon).", "r²SCAN single point (6 atoms, 1,024 k-points, spin-polarised): 53 s on 4 vCPUs (Intel Xeon).", "Together these used 21 vCPU-minutes."]}}